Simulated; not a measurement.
{"formula": "ThRu3C", "space_group": "Pm-3m", "property": "Mössbauer parameters", "of": {"nucleus": "99Ru"}, "method": {"name": "r²SCAN", "program": "dft", "known_error": "In our tests its isomer shifts missed 11 measured ones by 0.06 mm/s on average, of a range of 1.9."}, "notes": ["The parameters are for atoms at rest. Velocities are for the γ ray of 89.4 keV. The coupling is eQVzz, for the excited level's tabulated quadrupole moment Q of +231 mb (Stone, IAEA, INDC(NDS)-0833, 2021).", "The isomer shift is against Ru metal, from the density at the nucleus by a straight line that is fitted to the measured shifts of 11 sites. Four of those are complex ions, which we calculated in salts of our own choice. We haven't compared this nucleus's calculated couplings with measured ones.", "Spin–orbit coupling is left out, which can move the gradients at and beside Th. In our tests it moved some heavy elements' by next to nothing, and Bi's in Bi₂Se₃ by over half."], "values": {"sites": {"Ru": {"isomer_shift_mm_per_s": -0.37, "quadrupole_coupling_mm_per_s": -0.24, "Vzz_1e21_V_per_m2": -3.15, "asymmetry": 0, "Vzz_axis": "along ⟨100⟩ (towards a neighbouring C)"}}}, "structure": {"cell": {"a": 4.21}, "sites": [["Th", "1a", 0, 0, 0], ["Ru", "3c", 0, 0.5, 0.5], ["C", "1b", 0.5, 0.5, 0.5]], "relaxed_in": "r²SCAN", "starting_structure": "a calculated one from the Materials Project"}, "ground_state": {"method": "r²SCAN", "program": "dft", "energy_above_hull_meV_per_atom": 0, "magnetic_order": "none"}, "notes_on_the_results": {"notes": ["By Löwdin's projections, Ru's d orbitals hold 7.26 electrons, and dxy + dx²−y² − (dxz + dyz)/2 − dz² is +0.54, with z along the axis of Vzz. These counts move charge from anions to cations, so they compare only between sites with like neighbours, and to about 0.03 electron. A positive imbalance makes Vzz more positive, but uneven p orbitals, which aren't counted, often outweigh it."]}, "run_times": {"this_property": ["r²SCAN single point with electric field gradients, 2 runs (5 atoms): 7 s (2,916 k-points) and 9 s (5,324 k-points) on 4 vCPUs (AMD EPYC).", "r²SCAN single point (5 atoms, 1,372 k-points): 6 s on 4 vCPUs (AMD EPYC).", "Together these used 88 vCPU-seconds."]}}